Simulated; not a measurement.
{"formula": "WO3", "space_group": "P-42_1m", "property": "point defect", "of": {"defect": "Sb on W's site"}, "method": {"name": "HSE06 supercell at one k-point, with the atoms held where r²SCAN left them after a search in PBEsol, and corrected for its size", "program": "VASP 6.6.1, with our DFT code for the band gap and the permittivities, and pydefect 0.10.1 for the correction", "known_error": "Only two deep acceptors' levels were checked, which were 0.06 and 0.13 eV deeper than measured; it binds localised holes less deeply than our study in r²SCAN, by up to 2 eV in the widest gaps."}, "notes": ["Charges from +3 to −1 were calculated, in a supercell of 64 atoms whose images lie 10.7 Å apart. There, at one mean-value k-point, away from Γ, VASP relaxed 13 defect structures with PBEsol, and then, with r²SCAN, the best at each charge that the defect held. A relaxation stops, often at its first step in the second functional, once it is predicted to gain under 4 meV more in the first or 8 meV in the second, and that gain is counted. One that runs out of steps may have up to 50 meV left. The size correction (after Kumagai and Oba) uses a static permittivity of 11 to 32 by axis.", "Only the nearest neighbours are listed, so longer bonds may be left out.", "In such a compound of W, HSE06's gap may be too wide as well as too narrow, and the levels' depths err with it.", "The remaining notes are on the crystal's structure and ground state.", "The gap in r²SCAN is typically 20 to 30% too narrow, by our tests."], "caution": "Some of these results are doubtful; see the notes after them.", "structure": {"cell": {"a": 7.563, "c": 3.901}, "sites": [["W", "4e", 0.2309, 0.7309, 0.0599], ["O", "4e", 0.2437, 0.7437, 0.5093], ["O", "8f", 0.0057, 0.2509, 0.005]], "relaxed_in": "r²SCAN", "starting_structure": "a calculated one from the Materials Project"}, "values": {"host_band_gap_eV": 2.48, "stable_charges": null, "transition_levels": [{"charges": "+2/-1", "above_valence_band_eV": null, "below_conduction_band_eV": null}]}, "ground_state": {"method": "r²SCAN", "program": "our DFT code", "energy_above_hull_meV_per_atom": 0, "magnetic_order": "none"}, "notes_on_the_results": {"notes": ["The perfect crystal gains by a distortion that a defect or a carrier set off in another calculation, so it is probably unstable at 0 K, and these numbers are for the undistorted form.", "VASP then ran HSE06 on four of the defect's structures and on the perfect cell, with the atoms held. Those are the states that were stable in r²SCAN or might become so, and the hybrid hasn't tested any other charge. The valence-band top is the perfect cell's highest level, moved by r²SCAN's step from its k-point to the true top, and the gap of 2.5 eV is HSE06's by our DFT code. These values leave out spin–orbit coupling, which narrows the ground state's gap by 0.07 eV.", "The study in r²SCAN has these doubts. The closed shell at a charge of +1 came out unstable beside a stable open one, from whose structure it wasn't started. So a lower form or spin of it may have been missed, and its energy and levels aren't settled. By this method a hole also traps itself in the perfect crystal, by perhaps 0.19 eV, so no more than the rest of its depth binds it to the defect. The hybrid ran only on its structures, so a level beside a charge of +1 isn't settled here either.", "As the Fermi level rises through the gap, the defect's charge seems to go from +2 to −1. (+2/−1) isn't settled, and came out 0.61 eV above the valence-band top and 1.87 eV below the conduction-band bottom. It takes more than one electron at once (negative U), and there the charge +1 lies 0.21 eV higher and 0 lies 0.03 eV higher.", "Counting from the valence-band top, the study from r²SCAN's energies, in the same gap, has (+2/0) unsettled at 0.51 eV; (0/−1) at 0.70 eV. That study's energy at a charge of 0 isn't plain r²SCAN's, whose self-interaction tends to spread a carrier. The trapped hole's energy is taken from its orbital, as calculated in the same structure without that carrier. Not all of that study's levels are settled.", "At a charge of −1, it has 6 O at 1.91 to 2.06 Å, where W had 6 O at 1.76 to 2.15 Å. At a charge of +2, with one unpaired electron and 90% of the atoms' spin on two O, it has 6 O at 1.88 to 2.15 Å, where W had 5 O at 1.76 to 2.01 Å, and lies 0.6 Å off the site, and one O atom has moved 1.4 Å off its site.", "At a charge of 0, HSE06 leaves a force of 1.5 eV/Å, net of any in the perfect cell, on an atom of a localised state that misses being stable by 0.03 eV, so that state might gain up to some tenths of an eV by relaxing. With self-interaction taken out, the study in r²SCAN traps a hole 0.70 eV from the valence-band top, at a charge of 0. Methods can differ by half an eV or more on such a carrier, even on one structure.", "Another form of this crystal is 4 meV per atom lower, so this one may be unstable to a distortion that this supercell can't hold."]}, "run_times": {"this_property": ["Our DFT code, r²SCAN single point (16 atoms, 54 k-points): 10 s on 4 vCPUs (AMD EPYC).", "Our DFT code, HSE06 single point with band energies (16 atoms, 54 k-points, bands at 1 k-point): 31 s on 16 vCPUs (AMD EPYC).", "Our DFT code, r²SCAN single point with band energies (16 atoms, 108 k-points, bands at 4 k-points): 14 s on 4 vCPUs (AMD EPYC).", "Our DFT code, r²SCAN DFPT Γ-point phonons, permittivity and Born charges with their ground state (16 atoms, 72 k-points, further k-points of its own for the field's response): 56 s on 16 vCPUs (AMD EPYC).", "pydefect, finite-size charge corrections, 25 runs: 1 to 4 s each on 4 vCPUs (AMD EPYC), summing to 62 s.", "Its runs, timed or not, include those on the perfect crystal, and the semilocal search for the defect's structures."]}}